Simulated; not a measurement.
{"formula": "Nb2O5", "space_group": "C2/c", "property": "point defect", "of": {"defect": "Si on Nb's site"}, "method": {"name": "r²SCAN supercell at one k-point, searched from several starting structures in PBEsol, relaxed in VASP, given its energies by single points in our DFT code, corrected for its size, and set against HSE06's band edges, with VASP's changes of energy in a larger supercell of 168 atoms", "program": "VASP 6.6.1 for the supercells' structures, with our DFT code for their energies, our DFT code for the band edges and the permittivity, and pydefect 0.10.1 for the correction", "known_error": "Twenty-four acceptors' levels were 0.26 eV from measured ones on average, and mostly too deep; formation energies were 0.5 eV off for Schottky and Frenkel pairs, nearly all in halides, and a like calculation of neutral oxygen vacancies was 0.8 eV off; those tests had no larger supercell, with which 21 acceptors' error fell from 0.22 to 0.16 eV. All those tests but the oxygen vacancies' had VASP's energies for the supercells, and not our DFT code's. The cells weren't relaxed again in our DFT code, which would usually change the energies only slightly. A capture's relaxation and emission peak are more sensitive to that."}, "notes": ["Charges from +3 to −1 were calculated, in a supercell of 70 atoms whose images lie 9.7 Å apart. There, at one mean-value k-point, away from Γ, VASP relaxed 57 defect structures with PBEsol, and then, with r²SCAN, the best at each charge that the defect held. A relaxation stops, often at its first step in the second functional, once it is predicted to gain under 4 meV more in the first or 8 meV in the second, and that gain is counted. One that runs out of steps may have up to 50 meV left. The size correction (after Kumagai and Oba) uses a static permittivity of 17 to 58 by axis.", "Each charge's spin was chosen at a k-point that splits degenerate levels, and in PBEsol unless another came close there, so a higher one may be the true one. Only the nearest neighbours are listed, so longer bonds may be left out. In such a compound of Nb, HSE06's gap may be too wide as well as too narrow, and the levels' depths err with it. The edges' error also passes into the formation energies of charged states, and of those with a shallow or localised carrier.", "The remaining notes are on the crystal's structure and ground state.", "In a wide-gap oxide of Ti, V, Nb, Ta, Mo or W, the gap in r²SCAN is typically 0 to 15% below the measured edge of absorption, by our tests."], "values": {"host_band_gap_eV": 4.07, "stable_charges": [3, -1], "transition_levels": [{"charges": "+3/-1", "above_valence_band_eV": 1.62, "below_conduction_band_eV": 2.44}], "formation_energy_with_fermi_level_at_valence_band_top_eV": {"+3": -1.96, "+2": 0.56, "+1": 2.01, "0": 3.31, "-1": 4.54}, "formation_energy_with_fermi_level_in_mid_gap_eV": 2.51, "growth_for_these_energies": {"favours_the_defect": "most", "chemical_potentials_from_elements_at_0_K_eV": {"Si": -6.86, "Nb": -7.36}, "in_equilibrium_with": ["O₂ gas at 1000 K and 1 bar", "solid SiO₂ from the Materials Project"]}, "unpaired_electrons": {"+3": 2, "-1": 0}, "capture_of_a_carrier": {"charge_before": 0, "captures": "electron", "zero_phonon_line_eV": 2.83, "relaxation_energy_eV": null, "mean_phonon_energy_meV": null, "huang_rhys_factor": null, "classical_barrier_to_nonradiative_capture_eV": null, "emission_peak_if_radiative_eV": null, "emission_width_at_300_K_eV": null}}, "structure": {"cell": {"a": 12.795, "b": 4.893, "c": 5.579, "beta": 104.56}, "sites": [["Nb", "8f", 0.1403, 0.2423, 0.251], ["O", "4e", 0, 0.1058, 0.25], ["O", "8f", 0.1099, 0.4453, 0.9733], ["O", "8f", 0.2055, 0.07, 0.6281]], "relaxed_in": "r²SCAN", "starting_structure": "a measured one from the Crystallography Open Database"}, "ground_state": {"method": "r²SCAN", "program": "our DFT code", "energy_above_hull_meV_per_atom": 0, "magnetic_order": "none"}, "notes_on_the_results": {"notes": ["Aligned by the mean electrostatic potential, HSE06's valence-band top lies 0.70 eV below r²SCAN's, and its conduction-band bottom 0.35 eV above r²SCAN's, whose gap is 3.02 eV with the supercell's settings. Unless it is said below, a deep level stays put while those edges move, so its depth changes by that edge's shift.", "The formation energies and levels are from single points in our DFT code with r²SCAN, at the same k-point, on the structures that VASP relaxed: the perfect cell's and the defect's at charges of +3, +2, +1, 0 and −1. The elements' energies are our DFT code's too, as the chemical potentials are. The structures, the spins, the orbitals that decide which states count, the changes in the larger supercell and the relaxation that follows a capture are VASP's. So are r²SCAN's own gap and band edges above.", "With r²SCAN, VASP also relaxed the states that are stable or nearly so in a larger supercell, of 168 atoms whose images lie 12.8 Å apart, and corrected them likewise. That changed their energies by +0.39 eV at +3, +0.13 eV at +2, −0.01 eV at +1, −0.12 eV at 0 and +0.03 eV at −1. The results include those changes, while the structures, the relaxation that follows a capture and any other state's energy are the first cell's. Counting from the valence-band top, the first cell alone gave (+3/−1) at 1.72 eV.", "The level (+3/−1) takes more than one electron at once (negative U), and there the charge +2 lies 0.90 eV higher, +1 lies 0.72 eV higher and 0 lies 0.39 eV higher.", "At a charge of −1, it has 6 O at 1.74 to 1.89 Å, where Nb had 5 O at 1.80 to 2.13 Å. At a charge of +3, with two unpaired electrons and 93% of the atoms' spin on two O, it has 4 O at 1.62 to 1.67 Å, where Nb had 5 O at 1.80 to 2.13 Å (of which 3 O are now 2.68 to 3.37 Å away), and lies 1.6 Å off the site, and one O atom has moved 1.7 Å off its site, and two O have formed a bond of 1.23 Å.", "At a charge of +1 it or the atoms near it can rearrange, but the best such structure that was found misses being stable by 0.72 eV where it comes nearest: it has 6 O at 1.71 to 1.89 Å, where Nb had 5 O at 1.80 to 2.13 Å, and lies 0.4 Å off the site, and one O atom has moved 0.9 Å towards the defect's site, and two O have formed a bond of 1.56 Å.", "At a charge of 0 the defect can capture an electron from the conduction-band bottom, which frees 2.83 eV. The energy that the atoms then give to phonons is too sensitive to the small forces that were left on the initial structure, so it isn't given, and nor is what follows from it. Any error in HSE06's gap passes into these energies. This capture is at the level (0/−1), 1.23 eV above the valence-band top and 2.83 eV below the conduction-band bottom. That isn't among the levels above, since the state at a charge of 0 misses being stable by 0.39 eV where it comes nearest. In that state, with one unpaired electron and 67% of the atoms' spin on two O, it has 6 O at 1.74 to 1.86 Å, where Nb had 5 O at 1.80 to 2.13 Å.", "O₂ is taken as no richer than at 1000 K and 1 bar, and all else is at 0 K. With the Fermi level less than 0.65 eV above the valence-band top its energy is below zero, so it would form until it had pushed the Fermi level back.", "The functionals r²SCAN, HSE06 and DD-RSH-CAM agree that this defect can turn positive (a donor level) or negative (an acceptor level), and that it is stable at a charge of +3 and −1. A level counts here however deep it is, and needn't dope the crystal. The one level that can be compared is (+3/−1): r²SCAN, HSE06 and DD-RSH-CAM put it 40%, 41% and 50% of the way up their gaps, and differ by 10% of the gap. These results aren't independent: each hybrid starts from r²SCAN's structures and spins and tries no other charge, and r²SCAN takes HSE06's band edges. The programs differ too, since r²SCAN's energies are our DFT code's and a hybrid's are VASP's, which can account for part of any disagreement. In r²SCAN, the two programs put this defect's levels up to 0.09 eV apart, or 2.2% of the gap."]}, "run_times": {"this_property": ["Our DFT code, r²SCAN single point, 7 runs: from 4 s (14 atoms, 60 k-points) to 39 s (70 atoms, 1 k-point, spin-polarised, charged cell) on 4 vCPUs, summing to 2.5 min.", "Our DFT code, HSE06 single point with band energies (14 atoms, 36 k-points, bands at 7 k-points): 54 s on 16 vCPUs (AMD EPYC).", "Our DFT code, r²SCAN single point with band energies (14 atoms, 120 k-points, bands at 4 k-points): 5 s on 4 vCPUs (AMD EPYC).", "Our DFT code, r²SCAN DFPT Γ-point phonons, permittivity and Born charges with their ground state (14 atoms, 60 k-points, further k-points of its own for the field's response): 16 s on 16 vCPUs (AMD EPYC).", "pydefect, finite-size charge corrections, 63 runs: 1 to 5 s each on 4 vCPUs (AMD EPYC), summing to 2.6 min.", "Its runs, timed or not, include those on the perfect crystal, and any on an element, but not those behind its hull of competing phases."]}}